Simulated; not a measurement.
{"formula": "AgMg2InSe4", "space_group": "I-42m", "property": "point defect", "of": {"defect": "N on Se's site"}, "method": {"name": "HSE06 supercell at one k-point, with the atoms held where r²SCAN+rVV10 left them after a search in PBEsol, and corrected for its size", "program": "VASP 6.6.1, with our DFT code for the band gap and the permittivities, and pydefect 0.10.1 for the correction", "known_error": "Only two deep acceptors' levels were checked, which were 0.06 and 0.13 eV deeper than measured; it binds localised holes less deeply than our study in r²SCAN, by up to 2 eV in the widest gaps."}, "notes": ["Charges from +3 to −1 were calculated, in a supercell of 48 atoms whose images lie 11.2 Å apart. There, at one mean-value k-point, away from Γ, VASP relaxed 14 defect structures with PBEsol, and then, with r²SCAN+rVV10, the best at each charge that the defect held. A relaxation stops, often at its first step in the second functional, once it is predicted to gain under 4 meV more in the first or 8 meV in the second, and that gain is counted. One that runs out of steps may have up to 50 meV left. The size correction (after Kumagai and Oba) uses a static permittivity of 8.0 to 8.3 by axis.", "Only the nearest neighbours are listed, so longer bonds may be left out.", "The remaining notes are on the crystal's structure and ground state.", "r²SCAN+rVV10 puts Cu's and Ag's filled d levels too high, so such a compound's gap is typically 0.6 to 1.1 eV too narrow, and can close."], "caution": "Some of these results are doubtful; see the notes after them.", "structure": {"cell": {"a": 6.051, "c": 11.708}, "sites": [["Ag", "2a", 0, 0, 0], ["Mg", "4d", 0, 0.5, 0.25], ["In", "2b", 0, 0, 0.5], ["Se", "8i", 0.2457, 0.2457, 0.371]], "relaxed_in": "r²SCAN+rVV10", "starting_structure": "a calculated one from the Alexandria database"}, "values": {"host_band_gap_eV": 2.21, "stable_charges": [1, 0, -1], "further_charges_may_be_stable": true, "transition_levels": [{"charges": "+1/0", "above_valence_band_eV": 0.24, "below_conduction_band_eV": 1.97}, {"charges": "0/-1", "above_valence_band_eV": 0.46, "below_conduction_band_eV": 1.76}]}, "ground_state": {"method": "r²SCAN+rVV10", "program": "our DFT code", "energy_above_hull_meV_per_atom": 17, "magnetic_order": "none"}, "notes_on_the_results": {"notes": ["VASP then ran HSE06 on four of the defect's structures and on the perfect cell, with the atoms held. Those are the states that were stable in r²SCAN or might become so, and the hybrid hasn't tested any other charge. The valence-band top is the perfect cell's highest level, moved by r²SCAN's step from its k-point to the true top, and the gap of 2.2 eV is HSE06's by our DFT code.", "As the Fermi level rises through the gap, the defect's charge goes from +1 to 0, then −1. (+1/0) lies 0.24 eV above the valence-band top and 1.97 eV below the conduction-band bottom. (0/−1) lies 0.46 eV above the valence-band top and 1.76 eV below the conduction-band bottom.", "Counting from the valence-band top, the study from r²SCAN+rVV10's energies, in the same gap, has (0/−1) at 0.65 eV. That study's energy at a charge of 0 isn't plain r²SCAN's, whose self-interaction tends to spread a carrier. The trapped hole's energy is taken from its orbital, as calculated in the same structure without that carrier.", "At a charge of −1, it has 2 Mg at 2.01 Å, 1 In at 2.11 Å and 1 Ag at 2.24 Å, where Se had 2 Mg at 2.57 Å, 1 In at 2.59 Å and 1 Ag at 2.65 Å. At a charge of 0, with one unpaired electron and 75% of the atoms' spin on one N and one Ag, it has 2 Mg at 2.09 Å, 1 In at 2.15 Å and 1 Ag at 2.18 Å, where Se had 2 Mg at 2.57 Å, 1 In at 2.59 Å and 1 Ag at 2.65 Å. At a charge of +1, it has 1 Se at 2.00 Å, 2 Mg at 2.08 Å and 1 In at 2.19 Å, where Se had 2 Mg at 2.57 Å, 1 In at 2.59 Å and 1 Ag at 2.65 Å (of which 1 Ag is now 4.41 Å away), and lies 1.1 Å off the site, and one Se atom has moved 1.2 Å towards the defect's site.", "With self-interaction taken out, the study in r²SCAN traps a hole 0.65 eV from the valence-band top, at a charge of 0. Methods can differ by half an eV or more on such a carrier, even on one structure.", "No starting structure put a second hole into the first one's distortion, so a state with two may lie lower than any here, which would deepen its level or add one.", "The charge 0 is stable by only 0.11 eV, which is within this method's error, so it may not be stable at all."]}, "run_times": {"this_property": ["Our DFT code, r²SCAN single point, 2 runs (8 atoms): 8 s (75 k-points) and 13 s (200 k-points) on 4 vCPUs (AMD EPYC).", "Our DFT code, r²SCAN single point with band energies, 3 runs (8 atoms): from 8 s (75 k-points, bands at 3 k-points) to 15 s (75 k-points, bands at 49 k-points) on 4 vCPUs (AMD EPYC), summing to 34 s.", "Our DFT code, HSE06 single point (8 atoms, 75 k-points): 34 s on 16 vCPUs (AMD EPYC).", "Our DFT code, r²SCAN DFPT Γ-point phonons, permittivity and Born charges with their ground state (8 atoms, 75 k-points, further k-points of its own for the field's response): 42 s on 16 vCPUs (AMD EPYC).", "pydefect, finite-size charge corrections, 23 runs: 2 to 3 s each on 4 vCPUs, summing to 55 s.", "Its runs, timed or not, include those on the perfect crystal, and the semilocal search for the defect's structures."]}}